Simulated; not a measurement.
{"formula": "HfI4", "space_group": "C2/c", "property": "point defect", "of": {"defect": "interstitial Hf"}, "method": {"name": "r²SCAN+rVV10 supercell at one k-point, searched from several starting structures in PBEsol, corrected for its size, and set against HSE06's band edges", "program": "VASP 6.6.1, with our DFT code for the band edges and the permittivity, our DFT code for the search for higher spins, and pydefect 0.10.1 for the correction"}, "notes": ["Charges from +4 to −2 were calculated, in a supercell of 60 atoms whose images lie 11.8 Å apart. There, at one mean-value k-point, away from Γ, VASP relaxed 25 defect structures with PBEsol, and then, with r²SCAN+rVV10, the best at each charge that the defect held. A relaxation stops, often at its first step in the second functional, once it is predicted to gain under 4 meV more in the first or 8 meV in the second, and that gain is counted. One that runs out of steps may have up to 50 meV left. The size correction (after Kumagai and Oba) uses a static permittivity of 5.5 to 9.0 by axis.", "The remaining notes are on the crystal's structure and ground state.", "The gap of a halide in r²SCAN+rVV10 is typically 25 to 35% too narrow, by our tests.", "With spin–orbit coupling a gap in r²SCAN+rVV10 is usually too narrow, so it needn't be nearer the real one than the gap without."], "caution": "Some of these results are doubtful; see the notes after them.", "structure": {"cell": {"a": 11.801, "b": 11.813, "c": 12.918, "beta": 116.36}, "sites": [["Hf", "8f", 0.0772, 0.1385, 0.1248], ["I", "8f", 0.0535, 0.3658, 0.115], ["I", "8f", 0.0633, 0.1161, 0.6201], ["I", "8f", 0.1742, 0.1172, 0.37], ["I", "8f", 0.1898, 0.3759, 0.8645]], "relaxed_in": "r²SCAN+rVV10", "starting_structure": "a measured one from the Crystallography Open Database"}, "values": {"host_band_gap_eV": 2.86, "stable_charges": [4, 3, 2, 1, 0, -1], "further_charges_may_be_stable": true, "transition_levels": [{"charges": "+4/+3", "above_valence_band_eV": null, "below_conduction_band_eV": null}, {"charges": "+3/+2", "above_valence_band_eV": 0.93, "below_conduction_band_eV": 1.94}, {"charges": "+2/+1", "above_valence_band_eV": 1.51, "below_conduction_band_eV": 1.35}, {"charges": "+1/0", "above_valence_band_eV": 2.09, "below_conduction_band_eV": 0.77}, {"charges": "0/-1", "above_valence_band_eV": 2.49, "below_conduction_band_eV": 0.38}], "formation_energy_with_fermi_level_at_valence_band_top_eV": {"+4": null, "+3": -2.52, "+2": -1.59, "+1": -0.08, "0": 2.01, "-1": 4.5, "-2": 7.44}, "formation_energy_with_fermi_level_in_mid_gap_eV": 1.27, "growth_for_these_energies": {"favours_the_defect": "most", "chemical_potentials_from_elements_at_0_K_eV": {"Hf": -0.65}, "in_equilibrium_with": ["solid HfI₃"]}, "opposite_growth": {"chemical_potentials_from_elements_at_0_K_eV": {"Hf": -0.88}, "in_equilibrium_with": ["I₂ gas at 1000 K and 1 bar"], "adds_to_formation_energy_eV": 0.23}, "unpaired_electrons": {"+4": 0, "+3": 1, "+2": null, "+1": 1, "0": null, "-1": 1}, "capture_of_a_carrier": {"charge_before": 1, "captures": "hole", "zero_phonon_line_eV": 1.51, "relaxation_energy_eV": 0.76, "mean_phonon_energy_meV": 11, "huang_rhys_factor": 68.9, "classical_barrier_to_nonradiative_capture_eV": 0.19, "emission_peak_if_radiative_eV": 0.76, "emission_width_at_300_K_eV": 0.47}}, "ground_state": {"method": "r²SCAN+rVV10", "program": "our DFT code", "energy_above_hull_meV_per_atom": 0, "magnetic_order": "none"}, "notes_on_the_results": {"notes": ["Aligned by the mean electrostatic potential, HSE06's valence-band top lies 0.31 eV below r²SCAN+rVV10's, and its conduction-band bottom 0.24 eV above r²SCAN+rVV10's, whose gap is 2.31 eV with the supercell's settings. These values leave out spin–orbit coupling, which narrows the ground state's gap by 0.28 eV. Unless it is said below, a deep level stays put while those edges move, so its depth changes by that edge's shift.", "At a charge of +4, it has 6 I at 2.79 to 2.95 Å. At a charge of +3, with one unpaired electron and 92% of the atoms' spin on two Hf, it has 6 I at 2.78 to 3.09 Å. At a charge of +2, it has 6 I at 2.76 to 3.30 Å and 1 Hf at 3.25 Å. At a charge of +1, with one unpaired electron and 86% of the atoms' spin on two Hf, it has 6 I at 2.78 to 3.27 Å and 1 Hf at 3.21 Å. At a charge of 0, it has 6 I at 2.78 to 3.32 Å and 2 Hf at 3.09 to 3.29 Å.", "At a charge of −2 it or the atoms near it can rearrange, but the best such structure that was found misses being stable by 0.08 eV where it comes nearest: it has 6 I at 2.80 to 3.20 Å and 2 Hf at 3.10 to 3.21 Å.", "From its element at 0 K, whatever else that would form, it costs 0.65 eV less.", "Where a closed shell's last filled and first empty orbitals lay close in energy and were at least partly localised, our DFT code relaxed it in r²SCAN+rVV10 both without spin and as a triplet. For the charge of +2, where they lay 0.64 eV apart, the triplet lies 0.07 eV higher than the closed shell. So the spin at +2 is unsure in r²SCAN+rVV10. For the charge of 0, where they lay 0.38 eV apart, the triplet was then relaxed in VASP too, and there it lies 0.01 eV higher than the closed shell. So the spin at 0 is unsure in r²SCAN+rVV10. For the charge of −2, where they lay 0.34 eV apart, the triplet was then relaxed in VASP too, and there it lies 0.10 eV higher than the closed shell once the spread carriers have moved with the band edges (0.14 eV lower before). So the spin at −2 is unsure in r²SCAN+rVV10. No state with opposed spins and no net moment was sought.", "At a charge of +1 the defect can capture a hole from the valence-band top, which frees 1.51 eV. The atoms then move, by 10.2 amu^½ Å in mass-weighted distance, and give 0.76 eV to phonons, so the emission peaks at 0.76 eV. Of that relaxation, 0.13 eV is the correction for the cell's size, mostly for the ions' polarisation beyond it. The motion and its forces are only those within the cell. By the forces that set off that motion, the phonons' mean energy is 11 meV, and so the Huang–Rhys factor is 69. That makes the band 0.21 eV wide at half its height in the cold, and 0.47 eV at 300 K. The two states' parabolas cross 0.19 eV up, which is the classical barrier to capture without light. Any error in HSE06's gap passes into these energies. Stiff modes rule the phonons' mean energy, so the Huang–Rhys factor is a lower bound. This isn't the light of a transition within Hf's own d or f shells, which wasn't calculated. The hole is taken from its band's edge, though by this method it first traps itself in this crystal, by 0.23 eV, which would lower the zero-phonon line by as much. In our tests in GaN, this method's emission peaks were 0.15 to 0.9 eV too low.", "Where Hf has a partly filled d or f shell, its levels are less sure, since r²SCAN misplaces such a shell. The spin isn't settled, since with two unpaired electrons the charge of +2 lies only about 0.03 eV higher than with none; and with two unpaired electrons the charge of 0 lies only about 0.05 eV higher than with none.", "I₂ is taken as no richer than at 1000 K and 1 bar, and all else is at 0 K. With the Fermi level near enough to the valence-band top its energy may be below zero, and if so it would form until it had pushed the Fermi level back.", "The size correction reaches 3.1 eV, so the energy at a charge of +4 and +3 is less sure. Its structure at a charge of −1 isn't described here, and may differ by bonds that are broken or made. Each charge's spin was chosen at a k-point that splits degenerate levels, and in PBEsol unless another came close there or a triplet was run as above, so a higher one may be the true one. Only its likeliest places were calculated, so a lower one may have been missed. Only the nearest neighbours are listed, so longer bonds may be left out. HSE06 often makes so wide a gap too narrow, by a few tenths of an eV or, in the widest, by over 2 eV, so levels may lie further from one edge or both than is given, and one just inside the true gap may be missed. The edges' error also passes into the formation energies of charged states, and of those with a shallow or localised carrier.", "At one or more charges, the potentials at the distant atoms, on which the correction for the supercell's size is aligned, disagree among themselves. So that correction is unusually uncertain there, and the values that it's likeliest to spoil aren't given.", "The remaining notes are on the crystal's structure and ground state.", "The ground state's band edges weren't searched for again with spin–orbit coupling, so its gap with that may be too wide."], "on_the_method": {"known_error": "This sort of defect wasn't checked systematically, but donors' levels deeper than 0.1 eV were 0.4 eV from measured ones on average, and anion vacancies' 0.6 eV; formation energies were 0.5 eV off for Schottky and Frenkel pairs, nearly all in halides, and a like calculation of neutral oxygen vacancies was 0.8 eV off."}}, "run_times": {"this_property": ["Our DFT code, r²SCAN single point (20 atoms, 12 k-points): 16 s on 4 vCPUs (AMD EPYC).", "Our DFT code, r²SCAN single point (20 atoms, 75 k-points): 20 s on 16 vCPUs (AMD EPYC).", "Our DFT code, r²SCAN single point with band energies, 2 runs (20 atoms): 16 s (30 k-points, bands at 4 k-points) and 37 s (12 k-points, bands at 42 k-points) on 16 vCPUs.", "Our DFT code, r²SCAN single point with band energies (20 atoms, 12 k-points, bands at 5 k-points): 25 s on 4 vCPUs (AMD EPYC).", "Our DFT code, HSE06 single point with band energies (20 atoms, 12 k-points, bands at 1 k-point): 6.4 min on 32 vCPUs (Intel Xeon).", "Our DFT code, r²SCAN DFPT Γ-point phonons, permittivity and Born charges with their ground state (20 atoms, 24 k-points, further k-points of its own for the field's response): 4.4 min on 16 vCPUs (Intel Xeon).", "pydefect, finite-size charge corrections, 35 runs: 2 to 4 s each on 4 vCPUs, summing to 91 s.", "Our DFT code, r²SCAN+rVV10 relaxation of a supercell's atoms, to compare its spins, 3 runs (61 atoms, 1 k-point, 3 steps): 2.4 to 2.9 min each on 4 vCPUs (Intel Xeon), summing to 7.9 min.", "Our DFT code, r²SCAN+rVV10 relaxation of a supercell's atoms, to compare its spins, 3 runs (61 atoms, 1 k-point, spin-polarised): from 2.8 min (4 steps) to 12 min (7 steps) on 16 vCPUs (Intel Xeon), summing to 19 min.", "Its runs, timed or not, include those on the perfect crystal, and any on an element, but not those behind its hull of competing phases."]}}